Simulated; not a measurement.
{"material": "amorphous Si₆₀B₂₁Al₁₉ oxide", "nominal_atomic_percent": {"Al": 6.79, "B": 7.5, "O": 64.29, "Si": 21.43}, "how_its_cells_were_made": "The learned potential PET-MAD-S 1.6 cooled 6 melts of about 98 atoms (starting temperature 4200 to 4500 K) at 120 K/ps, with its pressure corrected to DFT's, to 45% of their starting temperature, and then to 300 K in a few ps. VASP, in r²SCAN+rVV10 without spin, then relaxed each glass's atoms and volume at 0 K. Springs kept the hot anions from pairing. So fast a quench leaves more disorder than a real glass has, and the composition may really crystallise or unmix.", "caution": "Some of these results are doubtful; see the notes after them.", "cell": "Number 5 of 6. One cell's values scatter about the glass's.", "atoms_in_the_cell": {"Al": 6, "B": 8, "O": 63, "Si": 21}, "structure": {"method": "A learned potential's quench, last relaxed in r²SCAN+rVV10 by our DFT code.", "cubic_cell_side_angstrom": 11.583, "positions_angstrom": {"Al": [[7.04, 6.69, 3.06], [9.63, 0.09, 6.53], [2.86, 11.25, 6.83], [2.09, 9.95, 9.22], [5.6, 6.6, 9.1], [3.06, 5.04, 5.81]], "B": [[10.76, 3.22, 0.24], [5.05, 0.18, 1.74], [4.42, 2.16, 10.05], [0.98, 3.97, 7.07], [8.69, 8.67, 1.83], [10.83, 7.58, 0.77], [5.04, 6.87, 5.16], [1.23, 7.56, 10.55]], "O": [[8.72, 0.66, 0.96], [3.24, 10.74, 5.22], [0.12, 10.11, 9.54], [5.63, 0.21, 5.04], [10.36, 0.36, 8.1], [6.09, 3.94, 0.75], [3.98, 3.79, 6.56], [5.99, 7.22, 4.42], [3.94, 3.67, 2.11], [5.16, 9.97, 9.85], [2.12, 0.98, 1.1], [5.16, 1.03, 9.83], [4.13, 2.57, 11.32], [7.99, 9.74, 1.31], [1.95, 8.28, 9.74], [7.96, 5.5, 0.02], [9.99, 8.5, 1.25], [0.37, 10.71, 0.5], [0.01, 2.02, 4.99], [7.21, 11.22, 10.74], [3.37, 9.9, 7.95], [10.81, 2.23, 1.16], [7.99, 3.88, 7.02], [0.54, 0.97, 10.22], [9.61, 3.44, 11.14], [9.3, 1.91, 6.19], [8.58, 2.92, 2.38], [5.15, 7.99, 8.26], [6.56, 5.72, 8.03], [0.91, 0.3, 3.3], [8.26, 7.87, 2.77], [8.06, 11.04, 6.19], [1.68, 2.91, 7.61], [2.54, 10.97, 10.56], [5.42, 1.51, 1.8], [1.42, 6.29, 10.92], [9.01, 5.29, 9.15], [5.8, 10.48, 7.32], [4.73, 10.98, 2.82], [7.35, 2.84, 4.7], [11.11, 6.33, 1.11], [6.75, 1.49, 6.98], [9.74, 3.89, 4.57], [10.81, 11.16, 5.37], [11.18, 3.78, 6.88], [11.57, 8.19, 11.22], [1.4, 11.27, 7.93], [5.51, 6.08, 10.69], [9.94, 0.85, 3.26], [0.26, 4.02, 0.02], [4.07, 6.53, 5.89], [6.07, 6.47, 1.65], [7.72, 5.18, 3.51], [1.55, 5.12, 6.67], [3.31, 1.25, 3.66], [3.59, 1.18, 7.06], [7.35, 3.69, 9.67], [5.01, 11.13, 0.54], [1.88, 5.28, 1.73], [3.91, 2.89, 9.03], [2.79, 4.89, 4.13], [9.57, 10.27, 10.9], [1.55, 2.91, 2.78]], "Si": [[8.55, 4.46, 10.52], [6.34, 5.52, 0.41], [6.54, 11.55, 6.36], [4.94, 9.56, 8.32], [11.22, 0.61, 4.23], [3.33, 2.69, 7.53], [1.99, 1.35, 2.71], [8.35, 10.88, 0.22], [9.49, 1.66, 1.95], [4.92, 2.9, 1.11], [1.47, 0.21, 11.43], [5.6, 11.29, 10.65], [7.69, 4.66, 8.37], [4.22, 0.0, 4.25], [10.51, 3.0, 5.67], [11.09, 9.85, 11.04], [8.32, 3.76, 3.75], [7.71, 2.52, 6.23], [2.55, 4.19, 2.74], [0.13, 0.12, 8.87], [0.81, 5.41, 0.57]]}}, "density": {"method": "The volume that VASP's r²SCAN+rVV10 gave after the learned potential's quench.", "known_error": "It was 4% from the measured density (root mean square) in 45 oxide glasses and dense films.", "caution": "Some of these results are doubtful; see the notes after them.", "g_per_cm3": 1.97, "notes_on_the_results": {"caution": ["In this cell, 11% of the volume lies over 2.2 Å from any atom, where another cell of this glass has 4%. Such holes can put the density, the conductivity and the dielectric constants far under a dense film's."]}}, "thermal_conductivity": {"method": "Calculated by the harmonic theory of Allen and Feldman, in r²SCAN+rVV10 without spin, by our plane-wave PAW DFT code. That relaxed the cell's atoms again at its volume, to 0.003 eV/Å, and found its force constants by perturbation theory, at 500 eV and Γ. They were interpolated to 4×4×4 wavevectors, with the long-ranged forces of the Born charges. A mode's diffusivity sums its couplings to the others by the heat flux, and we gave that sum's delta function a Gaussian's standard deviation of 1.6 meV, which is four spacings of the lower half of the modes. The modes have Bose–Einstein statistics, and the structure is frozen at every temperature. Anharmonicity, the long free paths of sound waves, any electrons' heat and a film's interfaces are left out.", "known_error": "It usually reads low, and it failed its check on films. For about 55 bulk oxide glasses at room temperature, it gave a median 0.8 of the measured value, and 0.65 to 1.1 for eight in ten. About a quarter of those were measured as diffusivities, which we multiplied by our own heat capacities. For 19 oxide and nitride films the median was 0.8 too, but that range was 0.5 to 1.6, and it predicted the changes between one laboratory's films no better than assuming none. In–Zn and In–Ga–Zn oxides read 0.45 to 0.75, and no oxide of Hf or Zr could be checked. Other temperatures are nearly unchecked, and the cold values can be much lower still, as Si₃N₄'s was at 100 K.", "at_300_k_w_per_m_k": 0.669, "along_x_y_and_z_at_300_k_w_per_m_k": [0.638, 0.551, 0.816], "by_temperature_w_per_m_k": {"100 K": 0.339, "150 K": 0.463, "200 K": 0.552, "250 K": 0.618, "300 K": 0.669, "400 K": 0.739, "500 K": 0.783, "600 K": 0.812}}, "dielectric_response": {"method": "Perturbation theory in r²SCAN+rVV10 by our DFT code, on a shifted 2×2×2 mesh, with the ions' part from the harmonic modes at Γ. One soft mode can dominate that part in a cell.", "known_error": "These weren't themselves checked against measurements. In 356 oxide cells both constants were a median 2% above those of a method in VASP, whose static constant erred by about 25% against measured oxides. That one was 1.6 to 1.8 times too high for five of nine films with much La or Zr, and only 0.4 to 0.6 of the four highest measured constants, those of Nb₂O₅, SrTa₂O₆, LaLuO₃ and a bismuth borate.", "electronic_dielectric_constant": 2.05, "static_dielectric_constant": 3.56, "mean_born_charges_e": {"Al": 2.62, "B": 2.11, "O": -1.54, "Si": 3.07}}, "notes_on_the_results": {"caution": ["In this cell, as last relaxed in r²SCAN+rVV10 by our DFT code, boron has only two neighbours within 2 Å at 1 of 8 sites. The learned potential's fast quench often leaves such atoms, which a real glass needn't have. In r²SCAN+rVV10, cells with them typically have a harmonic mode at 1,800 to 2,100 cm⁻¹, which cells without them lack."]}, "run_times": ["r²SCAN+rVV10 relaxation, perturbation theory with a field and Allen–Feldman sums in our DFT code (98 atoms): 1,123 s on 16 vCPUs (AMD EPYC)."]}